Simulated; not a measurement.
{"series": "Exchange of hydroxide, oxide or water for H₃PO₄, to give Te(VI) with n × phosphate, at a net charge of −1", "what_changes": "the number of ligands, n", "about": "These values are gathered from the members' own records, and the series may have further members that aren't given here. A pair of members is compared in the methods that have both. The methods disagree on it if two put it in opposite orders, each by more than any stated margin, and it's otherwise too close to tell if one is within that margin. Signs are counted likewise. A percentage is null where the mean size is within the margin. Agreement between methods doesn't show that they're right.", "quantities": [{"quantity": "log₁₀ K of exchange, with 12 outer waters", "methods_and_checks": ["Single points in def2-TZVPD and SMD water, with any CCSD(T) in a local approximation (DLPNO) and near its basis limit, on B3LYP-D4's structures and vibrations of the lowest forms that a learned potential proposed, at 25 °C. Any CCSD(T) has ωB97M-V's outer waters. All methods share their arrangements, which scatter by about 6 kJ/mol a solute, so small differences between members may be chance. We found too few measured constants of this sort to check it. As a rough guide, this is the check of our binding constants. Against 553 binding constants that were measured, or follow from measured constants, ωB97M-V's values with 12 outer waters were 2.5 powers of ten off on average (50% of their mean size), with a mean error of +1.8."], "members": [{"member": "n = 1", "note": "[TeO(OH)₅]⁻ + H₃PO₄ ⇌ [Te(HPO₄)(OH)₅]⁻ + H₂O.", "ωB97M-V": 1.1, "PBE0-D3(BJ)": -0.3, "r²SCAN-D4": -2.1, "CCSD(T)": 1.1}, {"member": "n = 2", "note": "[Te(HPO₄)(OH)₅]⁻ + H₃PO₄ ⇌ [TeO(H₂PO₄)₂(OH)₃]⁻ + H₂O. Its record lists a doubt.", "ωB97M-V": -0.8, "PBE0-D3(BJ)": 0.6, "r²SCAN-D4": -1.2}], "agreement": {"margin": 0.5, "all methods": {"on_each_member's_sign": {"agree": 0, "disagree": 2}, "on_each_pair's_order": {"agree": 0, "disagree": 1}}, "PBE0-D3(BJ) against ωB97M-V": {"on_each_member's_sign": {"agree": 0, "disagree": 1, "too_close_to_tell": 1}, "on_each_pair's_order": {"agree": 0, "disagree": 1}, "mean_difference": 0.0, "mean_absolute_difference_as_percent_of_the_mean_size": 147.4, "mean_absolute_difference_in_changes_between_members_as_percent_of_their_mean_size": 147.4}, "r²SCAN-D4 against ωB97M-V": {"on_each_member's_sign": {"agree": 1, "disagree": 1}, "on_each_pair's_order": {"agree": 0, "disagree": 1}, "mean_difference": -1.8, "mean_absolute_difference_as_percent_of_the_mean_size": 189.5, "mean_absolute_difference_in_changes_between_members_as_percent_of_their_mean_size": 147.4}}}, {"quantity": "log₁₀ K of exchange, with no outer waters", "methods_and_checks": ["Single points in def2-TZVPD and SMD water, with any CCSD(T) in a local approximation (DLPNO) and near its basis limit, on B3LYP-D4's structures and vibrations of the lowest forms that a learned potential proposed, at 25 °C. Each species' form was chosen by ωB97M-V, allowing for outer waters, and so needn't be its lowest without them, or in another method. We found too few measured constants of this sort to check it. As a rough guide, this is the check of our binding constants. Against 553 binding constants that were measured, or follow from measured constants, ωB97M-V's values with no outer waters were 9.3 powers of ten off on average (185% of their mean size), with a mean error of +9.3."], "members": [{"member": "n = 1", "note": "[TeO(OH)₅]⁻ + H₃PO₄ ⇌ [Te(HPO₄)(OH)₅]⁻ + H₂O.", "ωB97M-V": 8.3, "PBE0-D3(BJ)": 8.9, "r²SCAN-D4": 8.6, "LC-ωPBE-D3(BJ)": 9.1, "CCSD(T)": 8.3}, {"member": "n = 2", "note": "[Te(HPO₄)(OH)₅]⁻ + H₃PO₄ ⇌ [TeO(H₂PO₄)₂(OH)₃]⁻ + H₂O. Its record lists a doubt.", "ωB97M-V": 1.3, "PBE0-D3(BJ)": 2.9, "r²SCAN-D4": 2.2, "LC-ωPBE-D3(BJ)": 2.4}], "agreement": {"margin": 0.5, "all methods": {"on_each_member's_sign": {"agree": 2, "disagree": 0}, "on_each_pair's_order": {"agree": 1, "disagree": 0}}, "PBE0-D3(BJ) against ωB97M-V": {"on_each_member's_sign": {"agree": 2, "disagree": 0}, "on_each_pair's_order": {"agree": 1, "disagree": 0}, "mean_difference": 1.1, "mean_absolute_difference_as_percent_of_the_mean_size": 22.9, "mean_absolute_difference_in_changes_between_members_as_percent_of_their_mean_size": 14.3}, "r²SCAN-D4 against ωB97M-V": {"on_each_member's_sign": {"agree": 2, "disagree": 0}, "on_each_pair's_order": {"agree": 1, "disagree": 0}, "mean_difference": 0.6, "mean_absolute_difference_as_percent_of_the_mean_size": 12.5, "mean_absolute_difference_in_changes_between_members_as_percent_of_their_mean_size": 8.6}, "LC-ωPBE-D3(BJ) against ωB97M-V": {"on_each_member's_sign": {"agree": 2, "disagree": 0}, "on_each_pair's_order": {"agree": 1, "disagree": 0}, "mean_difference": 0.95, "mean_absolute_difference_as_percent_of_the_mean_size": 19.8, "mean_absolute_difference_in_changes_between_members_as_percent_of_their_mean_size": 4.3}}}, {"quantity": "the product's shortest bond from the centre to that ligand, in Å", "methods_and_checks": ["B3LYP-D4 in C-PCM water, with no outer waters. Each species' form was chosen by ωB97M-V, allowing for outer waters, and so needn't be its lowest without them, or in another method."], "members": [{"member": "n = 1", "note": "In [Te(HPO₄)(OH)₅]⁻.", "B3LYP-D4": 1.997}, {"member": "n = 2", "note": "In [TeO(H₂PO₄)₂(OH)₃]⁻.", "B3LYP-D4": 2.044}]}]}